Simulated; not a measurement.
{"formula": "Ta2C", "space_group": "Pnnm", "property": "pair of antisites", "of": {"defect": "C and Ta on each other's sites", "ends_as": "another defect, in which an exchanged atom lies far from the site that it was given", "charge": 0}, "method": {"name": "r²SCAN supercell, relaxed in a fixed cell", "program": "dft", "known_error": "It wasn't checked against measurement; in our tests larger cells changed it by up to 0.52 eV, and may change it by more where the two atoms aren't neighbours or leave their sites."}, "notes": ["Two nearby atoms of unlike elements, from among C and Ta, were exchanged in a supercell of 48 atoms that repeats every 9.6 Å, and all atoms were relaxed in the fixed cell.", "The values leave out spin–orbit coupling."], "structure": {"cell": {"a": 4.902, "b": 5.511, "c": 3.06}, "sites": [["Ta", "4g", 0.2419, 0.3449, 0], ["C", "2a", 0, 0, 0]], "relaxed_in": "r²SCAN", "starting_structure": "a calculated one from the Alexandria database"}, "values": {"energy_to_exchange_two_nearby_atoms_eV": 14.77}, "ground_state": {"method": "r²SCAN", "program": "dft", "energy_above_hull_meV_per_atom": 44, "magnetic_order": "none"}, "notes_on_the_results": {"notes": ["The cheapest pair that stays exchanged is C–Ta (4.17 Å), whose exchange takes 14.77 eV.", "The exchanged C ends 1.3 Å from the site that it was given, so the energy is that of what the swap turns into, and not of a plain pair of antisites. The distances that shorten by 0.4 Å or more, to under 3.6 Å, are 2 Ta–Ta from 3.06 to 2.62 Å, 1 C–Ta from 2.92 to 2.04 Å, 2 C–Ta from 3.07 to 2.17 Å, 2 Ta–Ta from 4.04 to 3.17 Å, 1 C–C from 2.24 to 1.44 Å, 1 Ta–Ta from 4.17 to 3.23 Å and 8 more, which may include new bonds. In all, 1 C and 1 Ta move by 0.9 to 1.3 Å.", "A learned potential (PET-OMat) gave DFT its first guess. It also pushed the atoms around this pair to look for other minima, and the lowest that it reached in that way led DFT to the form that counts. Also relaxed: C–Ta (4.17 Å) from its first guess, 0.22 eV higher. That comparison is only on the relaxation's coarser k-points. C–Ta (2.16 Å) and C–Ta (2.24 Å) don't count, since on relaxing one of the two atoms goes back to its own site. But the exchange of C–Ta (2.16 Å) then leaves another defect, with an atom of C 2.4 Å from the nearest C site. That takes only about 2.4 eV, on the relaxation's k-points and with no further check, so the crystal may disorder more easily than its swap suggests. Further pairs were relaxed only with that potential, which can't rule out C–Ta (4.04 Å) and C–Ta (3.79 Å).", "The remaining notes are on the crystal's structure and ground state.", "The crystal lies 44 meV per atom above another structure of this formula, a measured one (COD 8101059) in space group P-3m1."]}, "run_times": {"this_property": ["The learned potential PET-OMat, relaxations of a supercell with an antisite pair, 2 runs (48 atoms): 22 s (2 defect positions) and 49 s (3 defect positions) on 16 vCPUs (AMD EPYC).", "r²SCAN relaxation in a fixed cell, 5 runs (48 atoms, 3×3×3 k-mesh): from 30 s (5 steps) to 2.6 min (17 steps) on 16 vCPUs (Intel Xeon), summing to 6.8 min.", "r²SCAN single point, 9 runs (48 atoms): from 50 s (3×3×3 k-mesh, spin-polarised) to 97 s (6×6×6 k-mesh) on 16 vCPUs (Intel Xeon), summing to 10 min.", "r²SCAN single point, 2 runs (6 atoms): 9 s (216 k-points) and 30 s (1,728 k-points) on 4 vCPUs (Intel Xeon).", "Together these used 4.9 vCPU-hours.", "Its runs, timed or not, include those on the perfect crystal."]}}